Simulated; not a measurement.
{"formula": "Bi2Te3", "space_group": "R-3m", "property": "a dopant's or impurity's charge states, levels and formation energy", "of": {"defect": "Hf on Bi's site"}, "series": ["Guests on Bi's site in Bi2Te3 (R-3m)", "Hf on Bi's site in different crystals"], "results": {"r²SCAN+rVV10": {"method": {"name": "r²SCAN+rVV10 supercell at one k-point, searched from several starting structures in PBEsol, corrected for its size, and set against HSE06's band edges, with the energies of the states that are stable or nearly so from a larger supercell of 95 atoms at four k-points", "program": "VASP 6.6.1 for the supercells and the alignment of the band edges, and our DFT code for the host's permittivities, gap in HSE06 and competing phases, with our own scripts for the search, the relaxations and the size correction", "known_error": "As it's run here, against 33 measured levels of 4d and 5d metals on a site (21 in Si or Ge), this method was 0.18 eV off on average, or 14% of the gap (35% at worst), and mostly too high, where guessing mid-gap is 26% off. Any that it didn't find in the gap (5) count as at its edge. That passed our mark. As it's run here, 16 levels of single donors were 0.12 eV from measured ones on average, or 39% of their mean depth. It gave no value for 4 more, which may be the harder ones. For impurities of all sorts it missed our pass mark in Ge, since it lacked over a fifth of the levels and it often mistook the change from one guest to another: 29 levels were 24% of the gap off on average, and mostly too high. The tests of the method as it's run here weren't blind: the calculation, and our rules for which values count, were refined after results on those cases had been seen, though nothing was fitted to them. With earlier builds and no larger supercell, a blind test missed our pass mark on 20 donors, whose depths were 0.15 eV from measured ones on average (75% of the mean depth). Formation energies were checked only for 8 interstitial 3d metals in Si, and were 0.43 eV (16%) from measured ones on average, and mostly too low.", "formation_energies": "They are VASP's, all lowered by 0.02 eV, which is our DFT code's difference from it on single points at a charge of +1, each with its own elements. That is because VASP's PAW files here are lighter."}, "values": {"host_band_gap_in_HSE06_eV": 0.84, "stable_charges": [1, 0], "further_charges_may_be_stable": true, "transition_levels": [{"charges": "+1/0", "rests_on": "a hydrogen-like model with r²SCAN's band mass", "above_valence_band_eV": 0.84, "below_conduction_band_eV": 0.0, "kind": "shallow donor"}], "formation_energy_with_fermi_level_at_valence_band_top_eV": {"+1": -0.11, "0": 0.74}, "formation_energy_with_fermi_level_in_mid_gap_eV": 0.32, "growth_for_these_energies": {"favours_the_defect": "most", "chemical_potentials_from_elements_at_0_K_eV": {"Hf": -2.04, "Bi": 0.0}, "in_equilibrium_with": ["solid Bi₈Te₇ from the Materials Project", "solid HfTe₂ from the Materials Project"]}}, "bader_charges": {"method": "Bader's partition of r²SCAN+rVV10's density in our DFT code, on VASP's structures and spins, in units of e. They are usually much smaller than formal charges.", "by_the_cell's_charge": {"+1": {"guest": 1.87, "atom_that_it_replaces": 0.74, "nearest_neighbours": [{"element": "Te", "count": 6, "mean_charge": -0.69, "in_the_perfect_crystal": -0.54}]}}}, "second_code": {"method": "Our DFT code repeated the stable states in r²SCAN+rVV10 as single points on VASP's structures and spins, with its own PAW files and its own energies of the elements. It then searched each for a lower electronic state, with the spin free and the atoms held. The structures, the band edges, any change in a larger supercell and any hydrogen-like estimate are taken from the first calculation, so those aren't checked.", "formation_energy_from_the_elements_in_mid_gap": {"VASP_eV": -1.71, "dft_eV": -1.72, "difference_as_percent": -1.1}, "search_by_charge": {"+1": "It found no state more than 0.05 eV lower."}}}, "HSE06": {"method": {"name": "HSE06 supercell at one k-point, with the atoms relaxed from where r²SCAN+rVV10 left them after a search in PBEsol, and corrected for its size, with r²SCAN+rVV10's changes of energy in a larger supercell of 95 atoms at four k-points", "program": "Our DFT code, after the semilocal runs in VASP 6.6.1, with our own scripts for the search, the relaxations and the size correction", "known_error": "As it's run here, against 33 measured levels of 4d and 5d metals on a site (21 in Si or Ge), this method was 0.12 eV off on average, or 10% of the gap (32% at worst), and mostly too high, where guessing mid-gap is 26% off. Any that it didn't find in the gap (6) count as at its edge. That passed our mark. As it's run here, 19 levels of single donors were 0.10 eV from measured ones on average, or 32% of their mean depth. It gave no value for 1 more, which may be the harder ones. For impurities of all sorts it missed our pass mark in Ge, since it lacked over a fifth of the levels and it often mistook the change from one guest to another: 30 levels were 24% of the gap off on average, and mostly too high. The tests of the method as it's run here weren't blind: the calculation, and our rules for which values count, were refined after results on those cases had been seen, though nothing was fitted to them. With an earlier build of VASP, no larger supercell and the atoms held, a blind test missed our pass mark on 20 donors, whose depths were 0.13 eV from measured ones on average (59% of the mean depth)."}, "values": {"host_band_gap_eV": 0.86, "stable_charges": [1, 0], "further_charges_may_be_stable": true, "transition_levels": [{"charges": "+1/0", "rests_on": "a hydrogen-like model with r²SCAN's band mass", "above_valence_band_eV": 0.86, "below_conduction_band_eV": 0.0, "kind": "shallow donor"}]}, "second_code": {"method": "For a random sample, VASP repeated this study in HSE06 with its own PAW files, from the same structures of r²SCAN's, which it relaxed. It shares the host's gap, the step from the supercell's k-point to the valence-band top, the permittivity and r²SCAN's changes in a larger supercell. It tried only the spins that r²SCAN had, and made no search for a lower state.", "formation_energy_from_the_elements_in_mid_gap": {"dft_eV": -1.94, "VASP_eV": -1.93, "difference_as_percent": 0.3}, "result": "Neither code has a settled deep level."}}, "DD-RSH-CAM": {"method": {"name": "DD-RSH-CAM supercell at one k-point, with the atoms relaxed from where r²SCAN+rVV10 left them after a search in PBEsol, and corrected for its size, with r²SCAN+rVV10's changes of energy in a larger supercell of 95 atoms at four k-points", "program": "Our DFT code, after the semilocal runs in VASP 6.6.1, with our own scripts for the search, the relaxations and the size correction", "known_error": "As it's run here, against 31 measured levels of 4d and 5d metals on a site (21 in Si or Ge), this method was 0.17 eV off on average, or 13% of the gap (32% at worst), and mostly too high, where guessing mid-gap is 25% off. Any that it didn't find in the gap (6) count as at its edge. That passed our mark. It gave no value for 2 more. As it's run here, 20 levels of single donors were 0.15 eV from measured ones on average, or 50% of their mean depth, and mostly too deep. For impurities of all sorts it missed our pass mark in Ge, since it lacked over a fifth of the levels and it often mistook the change from one guest to another: 30 levels were 23% of the gap off on average, and mostly too high. The tests of the method as it's run here weren't blind: the calculation, and our rules for which values count, were refined after results on those cases had been seen, though nothing was fitted to them. With an earlier build of VASP, no larger supercell and the atoms held, a blind test missed our pass mark on 17 donors, whose depths were 0.19 eV from measured ones on average (79% of the mean depth)."}, "values": {"host_band_gap_eV": 0.7, "stable_charges": [1, 0], "further_charges_may_be_stable": true, "transition_levels": [{"charges": "+1/0", "rests_on": "a hydrogen-like model with r²SCAN's band mass", "above_valence_band_eV": 0.7, "below_conduction_band_eV": 0.0, "kind": "shallow donor"}]}, "second_code": {"method": "For a random sample, VASP repeated this study in DD-RSH-CAM with its own PAW files, from the same structures of r²SCAN's, which it relaxed. It shares the host's gap, the step from the supercell's k-point to the valence-band top, the permittivity and r²SCAN's changes in a larger supercell. It tried only the spins that r²SCAN had, and made no search for a lower state.", "result": "Neither code has a settled deep level."}}}, "agreement": "The functionals r²SCAN+rVV10, HSE06 and DD-RSH-CAM agree that this defect can turn positive (a donor level), and that it is stable at a charge of +1 and 0. A level counts here however deep it is, and needn't dope the crystal. Further charges may be stable in each. The one level that can be compared is (+1/0): r²SCAN+rVV10, HSE06 and DD-RSH-CAM make it shallow by the same hydrogen-like model, and differ by under 1% of the gap. These results aren't independent: the hybrids start from r²SCAN+rVV10's structures and spins, or from each other's, and try no other charge, and r²SCAN+rVV10 takes HSE06's band edges.", "formation_energy_from_the_elements_in_mid_gap": {"about": "The guest comes from its element at 0 K, and any atom that it replaces returns to its own, so no compound limits their chemical potentials. The Fermi level is in the middle of HSE06's gap, and each method has its own lowest charge there. The elements have r²SCAN's structures and magnetic orders in each method, but for weak moments and moves worth under 0.05 eV, and any change that r²SCAN found in a larger supercell is added in each. Unless it's noted otherwise, the r²SCAN and rev-vdW-DF2 values are VASP's, shifted by our DFT code's difference from it on single points in r²SCAN. The HSE06 value comes from the same code and supercells as its levels, with no dispersion forces. The rev-vdW-DF2 value comes from single points in VASP on r²SCAN's structures and spins, at each charge within 0.5 eV of the lowest in r²SCAN. HSE06's and rev-vdW-DF2's formation energies haven't been checked against measurements. HSE06's value rests on elemental Hf, and a hybrid is poorly suited to a metal with partly filled d bands.", "r²SCAN+rVV10": {"program": "VASP, shifted towards our DFT code", "charge": 1, "energy_eV": -1.72}, "HSE06": {"program": "our DFT code", "charge": 1, "energy_eV": -1.94, "by_charge_with_fermi_level_at_valence_band_top_eV": {"+1": -2.37}}, "rev-vdW-DF2": {"program": "VASP, shifted towards our DFT code", "charge": 1, "energy_eV": -1.28}, "agreement": {"on_the_sign": "they agree", "spread_eV": 0.66, "spread_as_percent_of_the_mean_size": 40}}, "explaining_quantities": {"about": "These are for the first supercell, and the charges that came out stable, except those whose energy is only an estimate. Each functional relaxes from the last one's structure, and stops once it's predicted to gain under 8 meV more (16 in r²SCAN, after its first step), so distances may be a few hundredths of an Å off its own minimum, or still the last one's. One k-point can split bonds that should be equal, by as much as 6% for a soft centre in a narrow gap, and so a splitting of that size doesn't show a real distortion. A guest's move off its site may be false too. Orbitals are Kohn–Sham ones at the supercell's one k-point, which misses the band edges, and count from that functional's own valence-band top with no correction for the cell's charge, so they aren't transition levels. The nearest atoms needn't all be bonded.", "host_band_edges_on_r²SCAN+rVV10's_structure_with_the_mean_potentials_aligned": {"r²SCAN+rVV10": {"valence_band_top_eV": 0.0, "conduction_band_bottom_eV": 0.66}, "HSE06": {"valence_band_top_eV": -0.18, "conduction_band_bottom_eV": 0.66}}, "host_static_permittivity_in_r²SCAN_principal_values": [23.5, 102.9, 102.9], "r²SCAN+rVV10": {"moments_and_shares": "within VASP's atomic spheres", "nearest_atoms_of_the_replaced_atom_Å": {"Te": [3.05, 3.08, 3.11, 3.25, 3.27, 3.28]}, "by_charge": {"+1": {"nearest_atoms_Å": {"Te": [2.91, 2.91, 2.94, 2.95, 2.96, 2.98]}, "guest_off_its_site_Å": 0.22, "largest_move_of_a_host_atom_Å": 0.34, "the_cell's_moment_μB": 0, "highest_filled_orbital": {"eV": -0.32, "percent_on_the_guest": 2}, "lowest_empty_orbital": {"eV": 1.06, "percent_on_the_guest": 18}}}}, "HSE06": {"moments_and_shares": "Hirshfeld's and Voronoi's, in our DFT code", "nearest_atoms_of_the_replaced_atom_Å": {"Te": [3.05, 3.07, 3.09, 3.25, 3.27, 3.27]}, "by_charge": {"+1": {"nearest_atoms_Å": {"Te": [2.9, 2.91, 2.93, 2.93, 2.95, 2.96]}, "guest_off_its_site_Å": 0.24, "largest_move_of_a_host_atom_Å": 0.35, "the_cell's_moment_μB": 0, "highest_filled_orbital": {"eV": -0.31, "percent_on_the_guest": 1}, "lowest_empty_orbital": {"eV": 1.36, "percent_on_the_guest": 10}}}}, "DD-RSH-CAM": {"moments_and_shares": "Hirshfeld's and Voronoi's, in our DFT code", "nearest_atoms_of_the_replaced_atom_Å": {"Te": [3.05, 3.08, 3.11, 3.25, 3.27, 3.28]}, "by_charge": {"+1": {"nearest_atoms_Å": {"Te": [2.91, 2.91, 2.94, 2.94, 2.96, 2.97]}, "guest_off_its_site_Å": 0.24, "largest_move_of_a_host_atom_Å": 0.36, "the_cell's_moment_μB": 0, "highest_filled_orbital": {"eV": -0.34, "percent_on_the_guest": 2}, "lowest_empty_orbital": {"eV": 1.17, "percent_on_the_guest": 12}}}}}, "structure": {"host": {"relaxed_in": "r²SCAN+rVV10", "relaxed_by": "our DFT code", "cell": {"a": 4.395, "c": 31.38}, "sites": [["Bi", "6c", 0, 0, 0.3984], ["Te", "3a", 0, 0, 0], ["Te", "6c", 0, 0, 0.2137]], "starting_structure": "a measured one from the Crystallography Open Database"}, "defect_in_r²SCAN+rVV10": {"supercell_vectors_Å": [[-10.987, 3.806, 0.0], [-2.197, 6.344, -10.46], [-2.197, -8.881, -10.46]], "the_16_nearest_atoms_from_the_guest_by_charge_Å": {"+1": [["Te", -2.03, -1.19, 1.71], ["Te", 1.99, -1.2, 1.75], ["Te", -0.02, 2.3, 1.82], ["Te", 2.06, 1.23, -1.71], ["Te", -2.06, 1.18, -1.78], ["Te", -0.01, -2.39, -1.79], ["Bi", 4.37, 0.01, 0.22], ["Bi", 2.19, 3.79, 0.26], ["Bi", -2.21, 3.79, 0.23], ["Bi", -4.39, 0.02, 0.17], ["Bi", 2.18, -3.83, 0.16], ["Bi", -2.19, -3.84, 0.17], ["Bi", -0.01, 2.57, -3.92], ["Bi", 2.2, -1.28, -3.95], ["Bi", -2.19, -1.26, -3.97], ["Te", 0.0, 5.07, -1.83]]}}}, "notes": {"on all the methods": ["Charges from +1 to −1 were calculated, in a supercell of 50 atoms whose images lie 11.6 Å apart. There, at one mean-value k-point, away from Γ, VASP relaxed 20 defect structures with PBEsol, and then, with r²SCAN+rVV10, the best at each charge that the defect held. A relaxation stops, often at its first step in the second functional, once it is predicted to gain under 4 meV more in the first or 8 meV in the second (16 after its first step), and that gain is counted. One that runs out of steps may have up to 50 meV left. The size correction (after Kumagai and Oba) uses a static permittivity of 23 to 103 by axis. Of the structures in PBEsol, 4 began from random distortions, at a charge of +1. Where PBEsol left other forms near the best there, the lowest few were relaxed in r²SCAN+rVV10 too. That stage found no clearly lower state that is counted.", "Only the nearest neighbours are listed, so longer bonds may be left out.", "Every value leaves out spin–orbit coupling, which in r²SCAN+rVV10 narrows the host's gap by 0.60 eV (88%). It is strong in the 5d shell of Hf, so any level or spin that involves that shell is less sure.", "The host was relaxed with its symmetry kept. On a coarser k-mesh that both codes took, VASP's gap with the supercell's PAW files differs from our DFT code's in HSE06 by −0.060 eV (−7.1%), and in DD-RSH-CAM by −0.023 eV (−3.4%). The conduction-band bottom is set by our DFT code's gap, so depths below it from VASP's cells would change by as much against VASP's own.", "DD-RSH-CAM's share of exact exchange comes from the electronic permittivity in r²SCAN, and wasn't made self-consistent. Fitted to the screening in the random-phase approximation on r²SCAN's bands, its inverse range is 1.16 Å⁻¹.", "Spin–orbit coupling closes the host's gap in r²SCAN, or nearly does, and may invert its bands, so that gap's change may understate how far the edges move.", "The search can still miss a lower structure. In 91 settled defects of a random sample, twelve further random starting structures at each charge that they held lowered the least energy at some Fermi level by over 0.1 eV in 11, in r²SCAN's first supercell. The median of those falls was 0.4 eV (17% of the gap), and the largest 1.9 eV. Counting unstable charges too, 27 of 424 states fell by over 0.1 eV. This record's values include no such further random structures.", "To scale any error here, 0.1 eV is 12% of this crystal's gap in HSE06. The tests and other runs of ours that the methods' notes cite mostly used earlier builds of the programs."], "on r²SCAN+rVV10": ["Aligned by the mean electrostatic potential, HSE06's valence-band top lies 0.18 eV below r²SCAN+rVV10's, and its conduction-band bottom level with r²SCAN+rVV10's, whose gap is 0.66 eV with the supercell's settings. Unless it is said below, a deep level stays put while those edges move, so its depth changes by that edge's shift.", "With r²SCAN+rVV10, VASP also relaxed the states that are stable or nearly so in a larger supercell, of 95 atoms whose images lie 15.2 Å apart, and corrected them likewise. That changed their energies by −0.34 eV at +1. In that cell they and the perfect crystal were last relaxed with four k-points in place of one, which by itself changed their energies by up to 0.26 eV. The results include those changes, while the structures are the first cell's. Any other charge takes the change of the nearest one that was repeated. Counting from the valence-band top, the first cell alone gave (+1/0) shallow, under 0.01 eV from the conduction-band bottom by a hydrogen-like model. A still larger cell might move the formation energy by up to as much again, either way.", "The level (+1/0) is shallow: no deeper state of its electron was found by a search that began in PBEsol, and a hydrogen-like model with a calculated band mass of 0.18 free-electron masses binds it by under 0.01 eV.", "At a charge of +1, it has 6 Te at 2.91 to 2.98 Å, where Bi had 6 Te at 3.06 to 3.26 Å.", "Where Hf has a partly filled d or f shell, its levels are less sure, since r²SCAN misplaces such a shell. At a charge of −1 the extra electrons spread widely from each of the search's usual starting structures that settled in PBEsol, whose conduction band lies too low. A DX centre isn't ruled out.", "With the Fermi level less than 0.11 eV above the valence-band top its energy is below zero, so it would form until it had pushed the Fermi level back.", "The chemical potentials rest on energies at 0 K in r²SCAN+rVV10, by our DFT code, of the elements, the host and any competing phases, each relaxed within its symmetry and searched for lower magnetic states in small cells. Those phases were picked from lists of known and predicted crystals by earlier calculations and learned potentials' estimates, so one may have been missed. Unmeasured cells that seem to be only the host with a little of the guest weren't counted.", "The potentials depend on a compound of which our lists have no measured structure. If it isn't really so stable, the defect would usually cost less."], "on HSE06": ["Our DFT code then relaxed the perfect cell and two of the defect's structures in HSE06, on the same lattice but without dispersion forces. The perfect cell's atoms moved by up to 0.03 Å, which gained 0.03 eV, and the defect's structures were given the same moves beforehand. The valence-band top and the gap of 0.86 eV are HSE06's by our DFT code for the crystal's own cell, whose atoms were relaxed likewise, but on a k-mesh and with its symmetry kept. That widened the gap by 0.02 eV.", "At each structure's end our DFT code searched for a lower electronic state, with the net spin free. The atoms were held in that search, so it can miss a state that is lower only once they have moved. For the states that count it found none more than 0.03 eV lower.", "With r²SCAN+rVV10, VASP also relaxed the states that are stable or nearly so in a larger supercell, of 95 atoms whose images lie 15.2 Å apart, and corrected them likewise. That changed their energies by −0.34 eV at +1. In that cell they and the perfect crystal were last relaxed with four k-points in place of one, which by itself changed their energies by up to 0.26 eV. HSE06 wasn't run in that cell, and its energies at those charges are given the same changes. Any other charge takes the change of the nearest one that was repeated.", "As the Fermi level rises through the gap, the defect's charge goes from +1 to 0. (+1/0) is shallow: no deeper state of its electron was found, and a hydrogen-like model with a calculated band mass of 0.18 free-electron masses binds it by under 0.01 eV. No negative state was found to be stable in the gap.", "Counting from the valence-band top, the study from r²SCAN+rVV10's energies, in HSE06's gap of 0.84 eV on r²SCAN's structure, has (+1/0) shallow, under 0.01 eV from the conduction-band bottom by a hydrogen-like model.", "At a charge of +1, it has 6 Te at 2.90 to 2.96 Å, where Bi had 6 Te at 3.05 to 3.25 Å.", "The defect's own relaxation in HSE06 gained 0.01 eV at +1 and 0.02 eV at 0.", "Where Hf has a partly filled d or f shell, its levels are less sure, since its starting structures and spins come from semilocal functionals, and a hybrid too can misplace such a shell. At a charge of −1 the extra electrons spread widely from each of the search's usual starting structures that settled in PBEsol, whose conduction band lies too low. A DX centre isn't ruled out.", "A shallow level's depth isn't the hybrid's own, since the model takes the mass and permittivity that the study in r²SCAN used."], "on DD-RSH-CAM": ["Our DFT code then relaxed the perfect cell and two of the defect's structures in DD-RSH-CAM, on the same lattice but without dispersion forces. The perfect cell's atoms hardly moved. The valence-band top and the gap of 0.70 eV are DD-RSH-CAM's by our DFT code for the crystal's own cell, whose atoms were relaxed likewise, but on a k-mesh and with its symmetry kept. That hardly changed the gap. DD-RSH-CAM's share of exact exchange falls from 100% at short range to 4% at long range, which is the inverse of the crystal's electronic permittivity, and is half way between at 0.4 Å.", "At each structure's end our DFT code searched for a lower electronic state, with the net spin free. The atoms were held in that search, so it can miss a state that is lower only once they have moved. For the states that count it found none more than 0.03 eV lower.", "With r²SCAN+rVV10, VASP also relaxed the states that are stable or nearly so in a larger supercell, of 95 atoms whose images lie 15.2 Å apart, and corrected them likewise. That changed their energies by −0.34 eV at +1. In that cell they and the perfect crystal were last relaxed with four k-points in place of one, which by itself changed their energies by up to 0.26 eV. DD-RSH-CAM wasn't run in that cell, and its energies at those charges are given the same changes. Any other charge takes the change of the nearest one that was repeated.", "As the Fermi level rises through the gap, the defect's charge goes from +1 to 0. (+1/0) is shallow: no deeper state of its electron was found, and a hydrogen-like model with a calculated band mass of 0.18 free-electron masses binds it by under 0.01 eV. No negative state was found to be stable in the gap.", "Counting from the valence-band top, the study from r²SCAN+rVV10's energies, in HSE06's gap of 0.8 eV, has (+1/0) shallow, under 0.01 eV from the conduction-band bottom by a hydrogen-like model.", "At a charge of +1, it has 6 Te at 2.91 to 2.97 Å, where Bi had 6 Te at 3.06 to 3.26 Å.", "The defect's own relaxation in DD-RSH-CAM gained 0.01 eV at +1 and 0.02 eV at 0.", "Where Hf has a partly filled d or f shell, its levels are less sure, since its starting structures and spins come from semilocal functionals, and a hybrid too can misplace such a shell. At a charge of −1 the extra electrons spread widely from each of the search's usual starting structures that settled in PBEsol, whose conduction band lies too low. A DX centre isn't ruled out.", "A shallow level's depth isn't the hybrid's own, since the model takes the mass and permittivity that the study in r²SCAN used."]}, "run_times": ["HSE06 single point, with a search for lower states, in our DFT code (50 atoms): 195 s on 8 vCPUs (AMD EPYC).", "HSE06 relaxation, with a search for lower states, in our DFT code (50 atoms): 16 s on one H200.", "HSE06 band edges of the host in our DFT code, 2 runs (5 atoms): 8 to 13 s each on 16 vCPUs (AMD EPYC, Intel Xeon).", "HSE06 relaxation of the host's own cell in our DFT code (5 atoms): 56 s on 8 vCPUs (Intel Xeon).", "HSE06 relaxation, with a search for lower states, in our DFT code, 2 runs (50 atoms): 444 to 1,842 s each on 8 vCPUs (Intel Xeon).", "DD-RSH-CAM single point, with a search for lower states, in our DFT code (50 atoms): 228 s on 8 vCPUs (AMD EPYC).", "DD-RSH-CAM relaxation, with a search for lower states, in our DFT code, 3 runs (50 atoms): 136 to 655 s each on 8 vCPUs (AMD EPYC).", "DD-RSH-CAM band edges of the host in our DFT code (5 atoms): 8 s on 16 vCPUs (AMD EPYC).", "DD-RSH-CAM relaxation of the host's own cell in our DFT code (5 atoms): 15 s on 8 vCPUs (AMD EPYC).", "HSE06 single point of a reference in our DFT code, 2 runs (2 atoms): 16 to 21 s each on 8 vCPUs (AMD EPYC).", "r²SCAN+rVV10 single point, with a search for lower states, in our DFT code, 2 runs (50 atoms): 40 to 259 s each on 8 vCPUs (AMD EPYC, Intel Xeon).", "r²SCAN+rVV10 single point of a reference in our DFT code, 2 runs (2 atoms): 6 to 22 s each on 8 vCPUs (Intel Xeon)."]}